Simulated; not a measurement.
{"formula": "HfTiPd4Al2", "space_group": "P-6m2", "property": "electric field gradients and quadrupole couplings", "method": {"name": "r²SCAN", "program": "our DFT code", "known_error": "In our tests on 74 crystals, 83 quadrupole couplings of various elements lay typically 10% from the measured ones, and within 25% four times in five, though small ones can be far off."}, "notes": ["The gradients are for atoms at rest. Vzz is the tensor's principal value of largest size. A coupling is the size of eQVzz/h, for the isotope's tabulated quadrupole moment Q (Stone, IAEA, INDC(NDS)-0833, 2021). A site's number counts its element's sites in the structure's order.", "Spin–orbit coupling is left out, which can move the gradients at and beside Hf. In our tests it moved some heavy elements' by next to nothing, and Bi's in Bi₂Se₃ by over half."], "caution": "Some of these results are doubtful; see the notes after them.", "values": {"sites": {"Hf": {"Vzz_1e21_V_per_m2": -17.7, "asymmetry": 0.0, "isotope": "177Hf", "quadrupole_coupling_size_MHz": 1446, "highest_NQR_line_MHz": 310}, "Ti": {"Vzz_1e21_V_per_m2": -4.92, "asymmetry": 0.0, "isotope": "49Ti", "quadrupole_coupling_size_MHz": 29.4, "highest_NQR_line_MHz": 6.3}, "Pd1": {"Vzz_1e21_V_per_m2": -3.4, "asymmetry": 0.0, "isotope": "105Pd", "quadrupole_coupling_size_MHz": 54.3, "highest_NQR_line_MHz": 16.3}, "Pd2": {"Vzz_1e21_V_per_m2": -6.52, "asymmetry": 0.0, "isotope": "105Pd", "quadrupole_coupling_size_MHz": 104, "highest_NQR_line_MHz": 31.2}, "Al": {"Vzz_1e21_V_per_m2": 4.13, "asymmetry": 0.0, "Vzz_axis": "along c", "isotope": "27Al", "quadrupole_coupling_size_MHz": 14.6, "highest_NQR_line_MHz": 4.39}}}, "structure": {"cell": {"a": 4.236, "c": 8.393}, "sites": [["Hf", "1a", 0, 0, 0], ["Ti", "1d", "1/3", "2/3", 0.5], ["Pd", "2g", 0, 0, 0.3394], ["Pd", "2h", "1/3", "2/3", 0.1669], ["Al", "2i", "2/3", "1/3", 0.2641]], "relaxed_in": "r²SCAN", "starting_structure": "a calculated one from the Open Quantum Materials Database"}, "ground_state": {"method": "r²SCAN", "program": "our DFT code", "energy_above_hull_meV_per_atom": 36, "magnetic_order": "none"}, "notes_on_the_results": {"notes": ["By Löwdin's projections, Al's p orbital along the axis of Vzz holds 0.69 electrons, and the two across it 0.90 each on average. These counts move charge from anions to cations, so they compare only between sites with like neighbours, and to about 0.03 electron. In our tests such counts followed large changes of a gradient, but not always those of about 10%.", "The gradient at Pd1 and Pd2 is what is left of large parts that cancel. In our repeats of gradients over 0.3 × 10²¹ V/m² that passed our other checks, our DFT code's and VASP's sizes differed by over a quarter at 3 of 36 sites of Pd and 12 of 55 of Pt.", "At Hf, Ti, Pd1 and Pd2, a coarser mesh of k-points may change the gradient by up to a quarter, or by 0.04 × 10²¹ V/m² where it is small."]}, "run_times": {"this_property": ["Our DFT code, r²SCAN single point with electric field gradients (8 atoms, 3,610 k-points): 20 s on 16 vCPUs (AMD EPYC).", "Our DFT code, r²SCAN single point with electric field gradients (8 atoms, 1,800 k-points): 40 s on 4 vCPUs (AMD EPYC).", "Our DFT code, r²SCAN single point (8 atoms, 864 k-points): 29 s on 4 vCPUs (AMD EPYC).", "Together these used 9.9 vCPU-minutes."]}}